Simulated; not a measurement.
{"formula": "C13H19ClGeN2", "space_group": "P-1", "property": "relaxed structure and formation energy", "method": {"name": "r²SCAN+rVV10", "program": "dft", "known_error": "On molecular and organic crystals with hydrogen in our tests, none with a Hubbard U, it put 14 formation energies 0.1 eV per atom below their measured enthalpies, and made volumes 5% too small, on average. Its competing phases and elements may have used any of our builds. Put on one zero, their energies agreed within 0.13 meV per atom in nine of ten, but about one magnetic run in fifty ended in another state."}, "notes": ["The hull is built from a list of measured and predicted phases of these elements, in the same method. Most of those were relaxed by a learned potential and then loosely by DFT, which in a few left the potential's cell as it was.", "The formation energy leaves out zero-point energy, which matters with so much hydrogen.", "The cohesive energy is relative to free atoms, and not to free molecules.", "An organic compound can lie far above the hull and still keep, since its bonds change only over high barriers.", "The groups are judged by their atoms' distances, and leave out bonds to metals.", "A label such as N1 counts that element's sites, in the structure's order.", "The formation energy is relative to N₂ molecules, H₂ molecules, diamond Ge, graphite and Cl₂ molecules.", "Our list of phases has no other structure of this formula, so none was compared.", "In a crystal of molecules, the gap in r²SCAN+rVV10 was typically 35 to 45% narrower than by G₀W₀ in our tests."], "values": {"formation_energy_eV_per_atom": -0.124, "energy_above_hull_meV_per_atom": 141, "cohesive_energy_eV_per_atom": 4.56, "band_gap_eV": 2.28, "gap_is_direct": true, "least_direct_gap_eV": 2.28, "density_g_per_cm3": 1.58, "volume_Å3_per_atom": 9.12, "magnetic_order": "none", "covalent_groups_of_non_metals_per_formula_unit": {"C13H19N2": 1}, "dimensions_of_bonding": 0, "is_polar": false, "nearest_neighbours_Å": {"H–C": 1.08, "N–C": 1.34, "N–Ge": 1.93, "Ge–Cl": 2.4}, "neighbours": {"N1 and N2": "2 C at 1.34 to 1.45 Å (121 to 123° apart) and 1 Ge at 1.93 to 1.95 Å", "H1, H2, H3, H4, H5, H6, H7, H8, H9, H10, H11, H12, H13, H14, H15, H16, H17, H18 and H19": "1 C at 1.08 to 1.10 Å", "Ge": "2 N at 1.93 and 1.95 Å (80° apart) and 1 Cl at 2.40 Å [distorted GeN₂Cl trigonal pyramid]", "C1 and C4": "1 N at 1.34 Å and 2 C at 1.40 to 1.47 Å", "C2, C3, C5, C6 and C7": "1 H at 1.08 to 1.09 Å and 2 C at 1.39 to 1.41 Å (C–C–C 126 to 131°)", "C8 and C12": "2 H at 1.09 to 1.10 Å (106 to 107° apart) and 2 C at 1.52 to 1.53 Å (C–C–C 110 to 112°)", "C9 and C13": "2 H at 1.09 to 1.10 Å (106 to 107° apart), 1 N at 1.45 Å and 1 C at 1.52 to 1.53 Å (N–C–C 113°)", "C10 and C11": "3 H at 1.09 Å and 1 C at 1.52 Å", "Cl": "1 Ge at 2.40 Å"}, "shortest_distances_of_other_pairs_Å": {"Ge–Ge": 3.53}, "lowest_mixture_of_other_formulas": [{"formula": "CH4", "space_group": "I-43m", "share_of_atoms": 0.417, "formation_energy_eV_per_atom": -0.258, "structure_is_from": "the Materials Project"}, {"formula": "C", "share_of_atoms": 0.278}, {"formula": "NH4Cl", "space_group": "P-43m", "share_of_atoms": 0.167, "formation_energy_eV_per_atom": -0.706, "structure_is_from": "the Materials Project"}, {"formula": "NH3", "space_group": "P2_13", "share_of_atoms": 0.111, "formation_energy_eV_per_atom": -0.365, "structure_is_from": "the Materials Project"}, {"formula": "Ge", "share_of_atoms": 0.028}], "energy_above_that_mixture_meV_per_atom": 141}, "structure": {"cell": {"a": 7.596, "b": 9.608, "c": 10.705, "alpha": 116.5, "beta": 96.24, "gamma": 104.15}, "sites": [["N", "2i", 0.0502, 0.1047, 0.2554], ["N", "2i", 0.2551, 0.1274, 0.8717], ["H", "2i", 0.0819, 0.4024, 0.2765], ["H", "2i", 0.1201, 0.6842, 0.4715], ["H", "2i", 0.1202, 0.6815, 0.1246], ["H", "2i", 0.1818, 0.4494, 0.6852], ["H", "2i", 0.1695, 0.6415, 0.9566], ["H", "2i", 0.1922, 0.3025, 0.1428], ["H", "2i", 0.2377, 0.3163, 0.4355], ["H", "2i", 0.2319, 0.5354, 0.0433], ["H", "2i", 0.305, 0.1099, 0.4369], ["H", "2i", 0.3322, 0.9353, 0.5242], ["H", "2i", 0.3414, 0.2118, 0.2978], ["H", "2i", 0.3415, 0.3648, 0.8157], ["H", "2i", 0.3766, 0.6024, 0.2925], ["H", "2i", 0.3966, 0.5842, 0.4499], ["H", "2i", 0.3997, 0.9095, 0.1631], ["H", "2i", 0.445, 0.3689, 0.9944], ["H", "2i", 0.4667, 0.8002, 0.2429], ["H", "2i", 0.484, 0.2265, 0.045], ["H", "2i", 0.5074, 0.4822, 0.3161], ["Ge", "2i", 0.1578, 0.9365, 0.8945], ["C", "2i", 0.0363, 0.9886, 0.294], ["C", "2i", 0.0748, 0.7442, 0.4154], ["C", "2i", 0.1041, 0.3323, 0.6755], ["C", "2i", 0.1439, 0.1458, 0.7781], ["C", "2i", 0.1838, 1, 0.394], ["C", "2i", 0.2005, 0.8941, 0.4461], ["C", "2i", 0.2001, 0.2821, 0.7564], ["C", "2i", 0.2068, 0.366, 0.2595], ["C", "2i", 0.2174, 0.2494, 0.318], ["C", "2i", 0.2232, 0.6548, 0.0618], ["C", "2i", 0.3822, 0.5176, 0.3335], ["C", "2i", 0.4128, 0.7898, 0.1388], ["C", "2i", 0.4438, 0.2412, 0.9514], ["Cl", "2i", 0.3081, 0.7678, 0.7328]], "relaxed_in": "r²SCAN+rVV10", "before_relaxation": {"source": "a measured one from the Crystallography Open Database", "space_group": "P-1", "cell": {"a": 7.677, "b": 9.709, "c": 10.967, "alpha": 115.82, "beta": 96.97, "gamma": 103.92}, "sites": [["N", "2i", 0.0463, 0.0998, 0.2526], ["N", "2i", 0.257, 0.1249, 0.8684], ["H", "2i", 0.0925, 0.3908, 0.2716], ["H", "2i", 0.1096, 0.6942, 0.4627], ["H", "2i", 0.1362, 0.6856, 0.1194], ["H", "2i", 0.1705, 0.43, 0.6838], ["H", "2i", 0.1809, 0.6548, 0.9727], ["H", "2i", 0.1931, 0.3022, 0.1551], ["H", "2i", 0.232, 0.3022, 0.4176], ["H", "2i", 0.2354, 0.5549, 0.0462], ["H", "2i", 0.2835, 0.0918, 0.4285], ["H", "2i", 0.3071, 0.9302, 0.5124], ["H", "2i", 0.3234, 0.2084, 0.2968], ["H", "2i", 0.3233, 0.3502, 0.8062], ["H", "2i", 0.3706, 0.5791, 0.2893], ["H", "2i", 0.3848, 0.5657, 0.4303], ["H", "2i", 0.4, 0.8972, 0.1633], ["H", "2i", 0.4451, 0.3499, 0.9802], ["H", "2i", 0.4595, 0.7918, 0.229], ["H", "2i", 0.4852, 0.2258, 0.0301], ["H", "2i", 0.4877, 0.475, 0.3171], ["Ge", "2i", 0.163, 0.9371, 0.8906], ["C", "2i", 0.033, 0.9868, 0.2925], ["C", "2i", 0.07, 0.7478, 0.4156], ["C", "2i", 0.1051, 0.3285, 0.6754], ["C", "2i", 0.1463, 0.1456, 0.7775], ["C", "2i", 0.178, 0.9973, 0.3918], ["C", "2i", 0.1935, 0.8946, 0.4449], ["C", "2i", 0.1998, 0.2798, 0.7562], ["C", "2i", 0.2041, 0.358, 0.2571], ["C", "2i", 0.2141, 0.2437, 0.3148], ["C", "2i", 0.2247, 0.6599, 0.0627], ["C", "2i", 0.3773, 0.5078, 0.3299], ["C", "2i", 0.4133, 0.7902, 0.1399], ["C", "2i", 0.446, 0.2375, 0.9467], ["Cl", "2i", 0.3053, 0.7711, 0.7331]]}}, "measured": ["Measured at 198 K: a = 7.677 Å, b = 9.709 Å, c = 10.967 Å, α = 115.82°, β = 96.97° and γ = 103.92° (Inorganic Chemistry, 2002; COD 4318094). The relaxed volume is 4.9% smaller. In the measured cell, the relaxed fractional coordinates put every atom but H within 0.09 Å of its measured place, and every H within 0.21 Å. A measured place of H is often rough, above all where it was found with X-rays, which hardly see H and put it too near the atom that it is bonded to."], "notes_on_the_results": {"notes": ["DFT reaches this structure both by itself and after a learned potential has taken the relaxation's first steps. No distortion of lower symmetry was looked for, except any that an order of spins or orbitals brings, so the crystal may be unstable against one.", "The strongest bonds, judged by their lengths, form separate GeC₁₃N₂H₁₉Cl groups, and the shortest contact between those is H–H at 2.17 Å. Between atoms other than H it is C–C at 3.39 Å.", "No moments survive from a start with parallel spins.", "The band gap is direct, at the zone-boundary point k = (0.5, −0.5, 0.5). The conduction bands are as low at the zone-boundary point k = (0.5, 0, 0), to within 0.01 eV. Here k is in the reciprocal axes of the conventional cell."]}, "run_times": {"relaxation_and_ground_state": ["The learned potential PET-MAD, first guess at the structure, which DFT may not use (72 atoms): 44 s on 4 vCPUs (Intel Xeon).", "r²SCAN+rVV10 single point, 2 runs (72 atoms, spin-polarised): 12 s (12 k-points) and 19 s (18 k-points) on 16 vCPUs (AMD EPYC).", "r²SCAN+rVV10 relaxation, 4 runs (72 atoms): from 18 s (12 k-points, 9 steps) to 28 s (12 k-points, 12 steps) on 16 vCPUs (AMD EPYC), summing to 93 s.", "r²SCAN+rVV10 single point with band energies, 3 runs (72 atoms, 3×3×3 k-mesh): from 21 s (bands at 30 k-points) to 34 s (bands at 78 k-points) on 16 vCPUs (AMD EPYC), summing to 82 s.", "Together these used 58 vCPU-minutes."]}}